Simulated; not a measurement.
{"formula": "Mg2CoH4", "space_group": "Cmcm", "property": "Bader charges", "method": {"name": "r²SCAN, with Bader's analysis of the density", "program": "our DFT code", "known_error": "In our tests on over 100 crystals, our DFT code's and VASP's mean charges of an element differed by 0.01 e in the median, and by about 0.3 e at most, in perchlorates, where our DFT code's match a calculation with all the electrons."}, "notes": ["A Bader charge is not an oxidation state: in a salt it's usually smaller, and in an alloy it also counts how the atoms share the space.", "Our own script averages the atoms' charges, and gives any maximum of the density on a bond between two like atoms of a non-metal or metalloid to those atoms.", "The remaining notes are on the crystal's structure and ground state.", "r²SCAN can choose the wrong magnetic order, or give one to a crystal that really has none.", "r²SCAN puts the magnetic metals Cr, Fe and Co too low in energy beside many of their compounds, so this crystal's energy above the hull may be too high."], "caution": "The crystal's structure or ground state is in some doubt; see the notes after the results.", "structure": {"cell": {"a": 6.652, "b": 8.179, "c": 4.723}, "sites": [["Mg", "8g", 0.2139, 0.139, 0.25], ["Co", "4c", 0, 0.8584, 0.25], ["H", "8f", 0, 0.2767, 0.5112], ["H", "8g", 0.2319, 0.8933, 0.25]], "relaxed_in": "r²SCAN", "starting_structure": "a calculated one, made by putting other elements into a structure from the Materials Project or the Crystallography Open Database and relaxing it with the learned potential PET-OMat"}, "values": {"mean_charges_e": {"Mg": 1.65, "Co": -0.6, "H": -0.67}, "mean_basin_volumes_Å3": {"Mg": 5.9, "Co": 16.2, "H": 9.1}}, "ground_state": {"method": "r²SCAN", "program": "our DFT code", "energy_above_hull_meV_per_atom": 37, "magnetic_order": "antiferromagnetic"}, "notes_on_the_results": {"notes": ["The remaining notes are on the crystal's structure and ground state.", "Without a U, the gap in r²SCAN of a compound with moments on an open d shell can be several times too narrow."]}, "run_times": {"this_property": ["Our DFT code, r²SCAN single point with Bader charges (28 atoms, 144 k-points, spin-polarised): 30 s on 16 vCPUs (Intel Xeon)."]}}